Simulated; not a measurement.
{"formula": "C24H46Cl2P2Pt", "space_group": "P-1", "property": "refractive index and optical absorption", "method": {"name": "r²SCAN+rVV10 by independent particles, moved to HSE06's gap, without excitons, local fields, phonons or spin–orbit coupling", "program": "dft", "known_error": "In our tests on three crystals of molecules or rare-gas atoms the refractive index was 6 to 9% too high, partly because their relaxed cells are denser than the measured ones."}, "notes": ["If p, d or f levels of Pt form a band edge, spin–orbit coupling mixes them, which can brighten a weak or forbidden transition, though not one that parity forbids, and can shrink the spread between polarisations.", "If this gap lies between the filled and the empty d levels of Pt, excitations within that shell can absorb light far below it.", "The onsets rest on HSE06's gap, which is too narrow in such crystals, and leave out excitons, which lower a real edge and so take back much of that error, or reverse it. In our two tests, that gap lay 0.3 and 0.4 eV above the measured edge of absorption.", "Coordinates of k are in the reciprocal axes of the conventional cell.", "The remaining notes are on the crystal's structure and ground state.", "In a crystal of molecules, the gap in r²SCAN+rVV10 was typically 35 to 45% narrower than by G₀W₀ in our tests.", "With spin–orbit coupling a gap in r²SCAN+rVV10 is usually too narrow, so it needn't be nearer the real one than the gap without."], "caution": "Some of these results are doubtful; see the notes after them.", "values": {"refractive_index_at_long_wavelengths": 1.71, "electronic_permittivity": 2.92, "refractive_index_at_589_nm": 1.73, "refractive_index_at_589_nm_by_polarisation": {"at 43° from c": 1.69, "at 35° from a": 1.73, "at 35° from b": 1.77}, "birefringence_at_long_wavelengths": 0.065, "birefringence_at_589_nm": 0.074, "abbe_number": 45, "onset_of_direct_absorption_at_1_per_μm_eV": 5.19, "onset_above_band_gap_eV": 0.61, "onset_of_direct_absorption_at_10_per_μm_eV": 5.22, "direct_absorption_at_589_nm_per_μm": 0, "efficiency_of_an_ideal_solar_cell_0.5_μm_thick_by_direct_absorption_percent": 0.0}, "structure": {"cell": {"a": 8.15, "b": 9.147, "c": 9.2, "alpha": 85.64, "beta": 65.56, "gamma": 87.02}, "sites": [["Pt", "1a", 0, 0, 0], ["C", "2i", 0.0086, 0.3428, 0.8024], ["C", "2i", 0.0193, 0.7876, 0.4273], ["C", "2i", 0.104, 0.2657, 0.6451], ["C", "2i", 0.0958, 0.5145, 0.2064], ["C", "2i", 0.1849, 0.8711, 0.3094], ["C", "2i", 0.2509, 0.6889, 0.8676], ["C", "2i", 0.257, 0.5275, 0.2494], ["C", "2i", 0.2956, 0.8028, 0.1479], ["C", "2i", 0.3384, 0.7821, 0.7105], ["C", "2i", 0.3853, 0.6529, 0.1602], ["C", "2i", 0.4089, 0.6803, 0.5727], ["C", "2i", 0.4881, 0.8767, 0.7085], ["P", "2i", 0.1423, 0.7896, 0.0493], ["H", "2i", 0.0017, 0.4365, 0.2937], ["H", "2i", 0.0602, 0.1404, 0.4771], ["H", "2i", 0.0613, 0.6949, 0.4867], ["H", "2i", 0.1113, 0.3667, 0.8446], ["H", "2i", 0.1428, 0.9813, 0.2821], ["H", "2i", 0.1417, 0.4633, 0.0919], ["H", "2i", 0.1416, 0.6266, 0.8639], ["H", "2i", 0.1815, 0.1722, 0.6683], ["H", "2i", 0.2025, 0.3402, 0.5574], ["H", "2i", 0.2088, 0.5373, 0.378], ["H", "2i", 0.2329, 0.8551, 0.6981], ["H", "2i", 0.2758, 0.8849, 0.3675], ["H", "2i", 0.3, 0.6185, 0.5683], ["H", "2i", 0.3332, 0.4234, 0.2257], ["H", "2i", 0.3492, 0.6086, 0.8802], ["H", "2i", 0.4018, 0.8794, 0.076], ["H", "2i", 0.4087, 0.1898, 0.2682], ["H", "2i", 0.4358, 0.9589, 0.7979], ["H", "2i", 0.4739, 0.6226, 0.0391], ["H", "2i", 0.4759, 0.7414, 0.4576], ["H", "2i", 0.4761, 0.6674, 0.2184], ["H", "2i", 0.445, 0.0655, 0.4087], ["H", "2i", 0.5069, 0.6007, 0.587], ["Cl", "2i", 0.2073, 0.1526, 0.0214]], "relaxed_in": "r²SCAN+rVV10", "starting_structure": "a measured one from the Crystallography Open Database"}, "ground_state": {"method": "r²SCAN+rVV10", "program": "dft", "energy_above_hull_meV_per_atom": 54, "magnetic_order": "none"}, "notes_on_the_results": {"notes": ["Every transition is moved up by 1.19 eV, which makes the least direct gap 4.57 eV, as in HSE06. That is also its band gap.", "The transition across r²SCAN+rVV10's least direct gap, at a point near k = (0.2, −0.17, 0.21), is forbidden or nearly so: its Kane energy 2|p|²/m is under 0.01 eV. The first transition at that point whose mean Kane energy is 1 eV or more lies 0.68 eV higher.", "Direct absorption that is under 1 per μm, but can still matter in a thick piece, begins at the least direct gap of 4.57 eV.", "Some polarisation reaches 1 per μm at 5.17 eV, and at 6.14 eV all of them do, a spread of 0.96 eV. The first polarisation lies at 41° from b and the last at 43° from b, 48° apart. In between, the strongest absorption falls back to 0.00 per μm, at 5.46 eV.", "Up to 12 eV, the mean ε₂, smoothed by 0.1 eV, has peaks of 1.5 at 5.3 eV, 1.2 at 6.3 eV and 2.9 at 7.2 eV.", "Spin–orbit coupling, which is left out, narrows the least direct gap by 0.16 eV, and may move the onsets by as much."]}, "run_times": {"this_property": ["HSE06 single point with band energies (75 atoms, 8 k-points, bands at 5 k-points): 51 s on 16 vCPUs (Intel Xeon).", "r²SCAN+rVV10 single point with independent-particle optics (75 atoms, 36 k-points, 260 bands, k·p interpolation between the k-points): 83 s on 16 vCPUs (Intel Xeon).", "r²SCAN+rVV10 single point with independent-particle optics (75 atoms, 36 k-points, 1 k-point for the optics, 105 empty bands): 71 s on 16 vCPUs (Intel Xeon).", "Together these used 55 vCPU-minutes."]}}